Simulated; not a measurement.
{"formula": "HfPd2Cu", "space_group": "Pmmn", "property": "relaxed structure and formation energy", "method": {"name": "r²SCAN", "program": "dft", "known_error": "On alloys and other crystals with few anions or none in our tests, it missed measured formation enthalpies by 0.05 eV per atom and volumes by 1.5% on average. Its competing phases and elements may have used any of our builds. Put on one zero, their energies agreed within 0.13 meV per atom in nine of ten, but about one magnetic run in fifty ended in another state."}, "notes": ["A learned potential took the relaxation's first steps, and DFT finished it. No distortion of lower symmetry was looked for, except any that an order of spins or orbitals brings, so the crystal may be unstable against one.", "The values with spin–orbit coupling rest on a further run, with no atom moved. All the others leave it out.", "The hull is built from a list of measured and predicted phases of these elements, in the same method. Most of those were relaxed by a learned potential and then loosely by DFT, which in a few left the potential's cell as it was.", "In our tests the cohesive energies of 22 transition metals missed by 0.4 eV per atom on average, and a compound carries its elements' errors in proportion.", "The states at the Fermi level are averaged over about 0.1 eV.", "The formation energy is relative to hcp Hf, fcc Pd (ferromagnetic in r²SCAN, unlike the real metal; the moments lower that metal by about 10 meV per Pd atom) and fcc Cu."], "structure": {"origin_choice": 2, "cell": {"a": 4.567, "b": 5.55, "c": 4.827}, "sites": [["Hf", "2a", 0.25, 0.25, 0.1574], ["Pd", "4e", 0.25, 0.5003, 0.6745], ["Cu", "2b", 0.25, 0.75, 0.187]], "relaxed_in": "r²SCAN", "before_relaxation": {"source": "a calculated one from the Alexandria database", "space_group": "Pmmn", "origin_choice": 2, "cell": {"a": 4.594, "b": 5.609, "c": 4.877}, "sites": [["Hf", "2a", 0.25, 0.25, 0.1592], ["Pd", "4e", 0.25, 0.5002, 0.676], ["Cu", "2b", 0.25, 0.75, 0.1853]]}}, "values": {"formation_energy_eV_per_atom": -0.63, "energy_above_hull_meV_per_atom": 32, "cohesive_energy_eV_per_atom": 5.24, "band_gap_eV": 0.0, "states_at_fermi_level_per_eV_per_atom": 0.39, "unenhanced_sommerfeld_coefficient_mJ_per_K2_per_mol_of_atoms": 0.92, "density_g_per_cm3": 12.35, "volume_Å3_per_atom": 15.29, "magnetic_order": "none", "formation_energy_with_spin_orbit_eV_per_atom": -0.631, "band_gap_with_spin_orbit_eV": 0.0, "states_at_fermi_level_with_spin_orbit_per_eV_per_atom": 0.4, "dimensions_of_bonding": 3, "is_polar": false, "nearest_neighbours_Å": {"Hf–Pd": 2.71, "Pd–Cu": 2.73}, "neighbours": {"Hf": "8 Pd (2 at 2.71, 4 at 2.79 and 2 at 2.86 Å) and 4 Cu (2 at 2.78 and 2 at 2.82 Å) [anticuboctahedron]", "Pd": "4 Hf (1 at 2.71, 2 at 2.79 and 1 at 2.86 Å), 4 Cu (1 at 2.73, 2 at 2.76 and 1 at 2.84 Å) and 4 Pd (1 at 2.77, 1 at 2.78 and 2 at 2.84 Å) [anticuboctahedron]", "Cu": "8 Pd (2 at 2.73, 4 at 2.76 and 2 at 2.84 Å) and 4 Hf (2 at 2.78 and 2 at 2.82 Å) [anticuboctahedron]"}, "shortest_distances_of_other_pairs_Å": {"Hf–Hf": 3.9}, "lowest_mixture_of_other_formulas": [{"formula": "HfPd3", "space_group": "P6_3/mmc", "share_of_atoms": 0.4, "formation_energy_eV_per_atom": -0.881, "structure_is_from": "the Materials Project"}, {"formula": "Hf2Pd3Cu", "space_group": "P4mm", "share_of_atoms": 0.3, "formation_energy_eV_per_atom": -0.7, "structure_is_from": "OQMD"}, {"formula": "HfPdCu4", "space_group": "F-43m", "share_of_atoms": 0.3, "formation_energy_eV_per_atom": -0.333, "structure_is_from": "OQMD"}], "energy_above_that_mixture_meV_per_atom": 32}, "notes_on_the_results": {"notes": ["Another structure of this formula, one from OQMD in space group I4/mmm, lies 11 meV per atom below the crystal. That structure has a formation energy of −0.642 eV per atom and 15.3 Å³ per atom, and is listed with 4 atoms in its primitive cell. On its own mesh of k-points, that structure's gap is zero in r²SCAN.", "No lower state came from starting with parallel or opposed spins."]}, "run_times": {"relaxation_and_ground_state": ["The learned potential PET-MAD, first guess at the structure, which DFT may not use (8 atoms): 9 s on 4 vCPUs (Intel Xeon).", "r²SCAN single point, 7 runs (8 atoms): from 11 s (72 k-points, spin-polarised) to 21 s (756 k-points) on 4 vCPUs (AMD EPYC), summing to 1.9 min.", "r²SCAN single point, 4 runs (16 atoms, 128 k-points, spin-polarised, light settings): 10 to 24 s each on 16 vCPUs, summing to 62 s.", "r²SCAN relaxation, 2 runs (8 atoms): 8 s (756 k-points, 4 steps) and 9 s (300 k-points, 5 steps) on 16 vCPUs (AMD EPYC).", "r²SCAN single point with band energies (8 atoms, 360 k-points, bands at 308 k-points): 13 s on 16 vCPUs (Intel Xeon).", "r²SCAN single point with density of states (8 atoms, 192 k-points, 1,536-point k-mesh for the density of states): 10 s on 16 vCPUs (AMD EPYC).", "r²SCAN+SOC single point with density of states (8 atoms, 192 k-points, 1,536-point k-mesh for the density of states): 39 s on 16 vCPUs (AMD EPYC).", "Together these used 46 vCPU-minutes."]}}